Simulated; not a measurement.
{"material": "amorphous As₁₀Se₆₀S₃₀", "nominal_atomic_percent": {"As": 10.0, "S": 30.0, "Se": 60.0}, "how_its_cells_were_made": "A learned potential (a NEP) cooled 6 melts of about 100 atoms (starting temperature 1200 K) at 0.7 K/ps, under 0.3 GPa, and another, PET-MAD, annealed them. VASP, in r²SCAN+rVV10 without spin, then relaxed each glass's atoms and volume at 0 K. The melts were cooled under a load, which was chosen to bring six trial glasses near their measured densities. So fast a quench leaves more disorder than a real glass has, and the composition may really crystallise or unmix.", "cell": "Number 3 of 6. One cell's values scatter about the glass's.", "atoms_in_the_cell": {"As": 10, "S": 30, "Se": 60}, "structure": {"method": "A learned potential's quench, last relaxed in r²SCAN+rVV10 by our DFT code.", "cubic_cell_side_angstrom": 14.452, "positions_angstrom": {"As": [[6.26, 7.37, 6.99], [2.5, 12.4, 2.22], [10.86, 11.9, 11.97], [0.71, 12.45, 5.13], [5.6, 6.16, 3.69], [13.43, 6.7, 1.99], [7.65, 12.85, 12.96], [2.0, 8.41, 0.33], [1.68, 12.38, 11.29], [1.58, 9.9, 7.21]], "S": [[6.66, 9.95, 10.43], [10.0, 0.97, 4.92], [3.18, 5.62, 10.41], [6.62, 3.91, 13.4], [7.81, 10.47, 6.55], [13.79, 1.22, 12.88], [6.77, 12.18, 2.78], [7.69, 7.04, 8.75], [1.75, 6.22, 14.37], [9.11, 3.93, 9.56], [12.49, 4.47, 7.11], [11.37, 8.53, 10.74], [10.7, 14.44, 8.48], [2.15, 2.88, 14.28], [12.07, 5.23, 11.52], [2.36, 9.59, 9.36], [3.87, 0.52, 7.24], [11.48, 7.89, 1.74], [9.3, 3.36, 7.61], [6.92, 10.23, 2.22], [8.17, 9.12, 11.55], [4.04, 8.74, 12.26], [12.71, 12.55, 10.85], [7.43, 14.45, 7.15], [3.3, 8.85, 6.0], [12.16, 10.4, 5.06], [4.2, 8.64, 14.3], [5.09, 3.09, 12.37], [1.54, 3.94, 3.07], [11.69, 2.11, 5.03]], "Se": [[3.16, 12.34, 13.2], [4.92, 0.65, 5.28], [12.31, 4.64, 2.63], [12.2, 1.59, 14.37], [13.7, 7.24, 5.46], [8.39, 3.01, 2.36], [9.65, 13.99, 12.24], [7.64, 8.6, 13.63], [1.96, 14.11, 3.89], [5.77, 5.84, 14.3], [5.52, 13.3, 1.31], [8.51, 0.32, 8.97], [7.07, 6.2, 1.77], [9.31, 0.89, 2.82], [5.08, 3.78, 4.02], [3.89, 1.67, 13.64], [6.15, 13.44, 11.17], [13.41, 0.95, 4.28], [7.25, 5.14, 9.75], [2.96, 6.25, 8.3], [11.9, 11.93, 14.14], [7.09, 0.1, 0.09], [4.79, 6.84, 11.32], [6.06, 2.76, 2.17], [14.02, 6.41, 14.1], [11.34, 8.27, 14.01], [10.9, 6.48, 10.12], [13.44, 13.81, 6.12], [0.41, 11.29, 1.88], [2.53, 8.39, 2.69], [13.36, 9.2, 9.92], [1.94, 13.71, 0.28], [14.08, 3.18, 2.16], [13.01, 9.91, 13.74], [11.63, 8.19, 5.05], [10.41, 11.16, 3.99], [7.36, 11.94, 9.78], [7.49, 6.3, 5.18], [0.53, 9.48, 3.38], [1.17, 2.65, 6.59], [2.03, 0.22, 10.69], [10.39, 2.61, 13.23], [4.83, 5.44, 7.12], [9.11, 12.1, 5.69], [10.84, 4.9, 13.34], [5.77, 11.3, 6.61], [4.46, 10.33, 4.88], [0.5, 0.15, 8.85], [3.48, 11.38, 9.99], [10.37, 4.98, 6.55], [1.3, 4.52, 5.16], [8.67, 9.97, 0.85], [12.61, 11.25, 9.06], [3.23, 2.54, 7.74], [0.63, 3.01, 12.7], [13.51, 2.02, 9.03], [13.35, 6.4, 7.65], [11.55, 1.32, 10.06], [2.16, 12.18, 7.08], [6.78, 1.88, 5.98]]}}, "density": {"method": "The volume that VASP's r²SCAN+rVV10 gave after the learned potential's quench.", "known_error": "It was about 4% under the measured density in 32 chalcogenide glasses and films.", "g_per_cm3": 3.55}, "thermal_conductivity": {"method": "Calculated by the harmonic theory of Allen and Feldman, in r²SCAN+rVV10 without spin, by our plane-wave PAW DFT code. That relaxed the cell's atoms again at its volume, to 0.003 eV/Å, and found its force constants by perturbation theory, at 300 eV and Γ. They were interpolated to 4×4×4 wavevectors, with the long-ranged forces of the Born charges. A mode's diffusivity sums its couplings to the others by the heat flux, and we gave that sum's delta function a Gaussian's standard deviation of 0.41 meV, which is four spacings of the lower half of the modes. The modes have Bose–Einstein statistics, and the structure is frozen at every temperature. Anharmonicity, the long free paths of sound waves, any electrons' heat and a film's interfaces are left out.", "known_error": "It usually reads low, and it failed its check on changes. For about 35 chalcogenide glasses and films at room temperature, it gave a median of about 0.75 of the measured value, and 0.6 to 1.15 for eight in ten. Most bulk selenides read about 0.7, as did Ge₂Sb₂Te₅, the best-measured film, while one laboratory's films and two Te-rich glasses mostly read high. It followed the changes among bulk Ge–Ga–Se glasses, but among like tellurides it did worse than assuming none. Other temperatures are unchecked, and many such glasses soften or crystallise below 600 K.", "at_300_k_w_per_m_k": 0.129, "along_x_y_and_z_at_300_k_w_per_m_k": [0.132, 0.124, 0.132], "by_temperature_w_per_m_k": {"100 K": 0.12, "150 K": 0.125, "200 K": 0.128, "250 K": 0.129, "300 K": 0.129, "400 K": 0.13, "500 K": 0.13, "600 K": 0.131}}, "dielectric_response": {"method": "Perturbation theory in r²SCAN+rVV10 by our DFT code, on one shifted k-point, with the ions' part from the harmonic modes at Γ. One soft mode can dominate that part in a cell.", "known_error": "These weren't checked against measurements, and defect levels in a quenched cell's gap can inflate them. In 99 chalcogenide cells the electronic constant was a median 6% above that of a method in VASP, and the static one 9%.", "electronic_dielectric_constant": 6.28, "static_dielectric_constant": 7.42, "mean_born_charges_e": {"As": 1.4, "S": -0.33, "Se": -0.07}}, "run_times": ["r²SCAN+rVV10 relaxation, perturbation theory with a field and Allen–Feldman sums in our DFT code (100 atoms): 1,156 s on 16 vCPUs (AMD EPYC)."]}